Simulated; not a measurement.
{"formula": "W3O7F", "space_group": "Cmmm", "property": "magnetic moments under pressure", "method": {"name": "r²SCAN+U (U = 3 eV on W), from cells of slightly less and more volume with the shape and atoms relaxed, at 0 K", "program": "dft", "known_error": "In our tests of r²SCAN on three strongly magnetic metals, the net moment's fall with pressure was within 12% of the measured one in two of them, but three times too small in YFe₂, and in 29 crystals whose d ln m/d ln V was 1 or more, another meta-GGA found no magnetic order in half, and typically differed by a factor of two in the rest."}, "notes": ["The values leave out spin–orbit coupling.", "The remaining notes are on the crystal's structure and ground state.", "The magnetic orders were compared without spin–orbit coupling, which is strong on W, and can change which is lowest.", "r²SCAN+U can choose the wrong magnetic order, or give one to a crystal that really has none.", "A U can give moments to a compound with one d electron that really has none, as it does the metal SrVO₃, and VO₂, whose ions really pair."], "caution": "The crystal's structure or ground state is in some doubt; see the notes after the results.", "structure": {"cell": {"a": 6.247, "b": 10.881, "c": 3.794}, "sites": [["W", "2a", 0, 0, 0], ["W", "4i", 0, 0.3036, 0], ["O", "2d", 0, 0, 0.5], ["O", "4j", 0, 0.3084, 0.5], ["O", "8p", 0.1893, 0.1503, 0], ["F", "2b", 0.5, 0, 0]], "relaxed_in": "r²SCAN+U (U = 3 eV on W)", "starting_structure": "a calculated one from the Materials Project"}, "values": {"log_moment_slope_with_log_volume": 1.2, "hydrostatic_bulk_modulus_GPa": 262}, "ground_state": {"method": "r²SCAN+U", "program": "dft", "energy_above_hull_meV_per_atom": 11, "magnetic_order": "antiferromagnetic", "kind_of_order_is_decided_in_this_method": false}, "notes_on_the_results": {"notes": ["With 2% less and more volume (steps of 0.02 in ln V), and the shape and atoms relaxed, in the same magnetic order, the pressure changes by +5.49 and −4.99 GPa, which is a bulk modulus of 262 GPa. Each 1% of volume changes a by 0.36%, b by 0.37% and c by 0.27%.", "The integral of the spin density's size, which is 0.32 μB per atom, changes by −2.38% when squeezed and by +2.44% when stretched, so d ln m/d ln V is 1.20.", "The remaining notes are on the crystal's structure and ground state.", "The magnetic order is undecided, since the lowest states are too close to rank with confidence.", "A U works against bonds between atoms of Mo or W, and favours moments in their place. In this crystal, atoms of Mo or W have moments, and their polyhedra share edges or faces. Not all such neighbours really bond. But if these do, their moments, their couplings and the gap may be false, and a form with shorter bonds may be more stable. An oxide may also seem much more stable than it is: of 36 with such moments, the U lowered the energy above the hull in 28, and by over 100 meV per atom in 11.", "The crystal comes out as a metal with its U, which suits insulators: a U favours moments, and an order of charges or orbitals that would open a gap can be missed."]}, "run_times": {"this_property": ["r²SCAN+U relaxation in a fixed cell, 7 runs (22 atoms, 336 k-points, spin-polarised): from 42 s (3 steps) to 1.7 min (4 steps) on 16 vCPUs (Intel Xeon), summing to 9.0 min."]}}